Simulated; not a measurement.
{"formula": "BaCuS3", "space_group": "P2_1", "property": "surface energy and work function", "of": {"face": "(0 0 1)", "termination": "S, with S at 0.13 Å and Ba at 0.92 Å beneath it as cut"}, "method": {"name": "r²SCAN+rVV10 on a slab", "program": "dft", "known_error": "In our r²SCAN tests, work functions were 0.2 eV too low on average and up to 0.7 (37 faces of 16 crystals), and five elements' mean surface energies within 21% of measurement; compounds' are untested."}, "notes": ["The surface stress is rough: in our test on one face of a metal, it went from 0.8 to 1.9 N/m with the mesh and the thickness.", "The cut breaks 12.9 Ba–S (3.28 to 3.32 Å) bonds per nm², for the two new faces together.", "The slab is bare and stoichiometric. A learned potential (PET-OMat) chose its cut and starting positions, from which r²SCAN+rVV10 relaxed it. A reconstruction may have been missed, and no other thickness was tried."], "values": {"surface_energy_J_per_m2": 0.43, "work_function_eV": 4.78, "tensile_surface_stress_averaged_over_directions_N_per_m": 0.4, "outer_atoms_move_out_from_slab_middle_A": {"S": 0.01}}, "structure": {"cell": {"a": 4.926, "b": 6.29, "c": 7.888, "beta": 100.91}, "sites": [["Ba", "2a", 0.2556, 0, 0.2573], ["Cu", "2a", 0.4536, -0.0016, 0.845], ["S", "2a", 0.0984, 0.8928, 0.6399], ["S", "2a", 0.3008, 0.5041, 0.3764], ["S", "2a", 0.2991, 0.3035, 0.9419]], "relaxed_in": "r²SCAN+rVV10", "starting_structure": "a calculated one from the Alexandria database", "slab": {"atoms": 20, "thickness_A": 15.5, "surface_cell": {"a": 4.93, "b": 6.29, "gamma": 90.0}}}, "ground_state": {"method": "r²SCAN+rVV10", "program": "dft", "energy_above_hull_meV_per_atom": 64, "magnetic_order": "none"}, "run_times": {"this_property": ["The learned potential PET-OMat, first guess at the structure, which DFT may not use (10 atoms): 13 s on 4 vCPUs (AMD EPYC).", "The learned potential PET-OMat, screening and relaxations of candidate slabs, 4 runs (at most 112 atoms): from 37 s (1 face) to 4.7 min (12 faces) on 16 vCPUs, summing to 7.8 min.", "r²SCAN+rVV10 relaxation in a fixed cell, 4 runs (cell with vacuum): from 34 s (20 atoms, 48 k-points, 4 steps) to 2.2 min (30 atoms, 30 k-points, 8 steps) on 16 vCPUs, summing to 4.6 min.", "r²SCAN+rVV10 single point, 4 runs: from 29 s (20 atoms, 99 k-points, cell with vacuum) to 69 s (20 atoms, 77 k-points, cell with vacuum) on 16 vCPUs, summing to 3.2 min.", "r²SCAN+rVV10 single point, 3 runs: from 71 s (10 atoms, 882 k-points) to 3.6 min (30 atoms, 63 k-points, cell with vacuum) on 4 vCPUs, summing to 7.2 min.", "Together these used 4.7 vCPU-hours.", "These runs were for 4 cuts of its faces together."]}}